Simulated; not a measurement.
{"film": "amorphous Sc₂O₃", "guest": "Pt", "charge": "0", "method": "Plane-wave PAW DFT in our DFT code, at Γ, in fixed periodic cells with one added atom of the guest. Many starts were proposed by a learned potential, and r²SCAN found every structure here, with a cutoff of 330 eV, coarse grids and a held total spin. Energies are single points at those structures, with a free spin and the program's search for lower electronic states, in r²SCAN, r²SCAN+rVV10 and PBEsol at 570 eV, and in HSE06 and DD-PBE0 at 510 eV. (The cutoffs are smooth, and the program's warnings quote their upper ends, 10% higher.) Another method may prefer another site, spin or path than r²SCAN's. DD-PBE0 is PBE0 with 1/ε∞ of exact exchange, here 0.23. A full shell with a wide gap was tested for a magnetic state only in r²SCAN. There is no spin–orbit coupling, and no thermal or zero-point term. A cell's highest filled and lowest empty Kohn–Sham levels are given where they lie at the guest, shifted for its images, which can put them outside the gap.", "cells": "The film is modelled by 6 periodic cells, with no surface, which were chosen from 11 for a low energy and a wide gap. First the learned potential PET-MAD-S 1.6 quenched them from the melt at a median rate of about 300 K/ps, with springs to keep hot anions from pairing. r²SCAN, in an earlier build of our DFT code, then aged each by keeping whichever of over 100 local disturbances lowered it, and r²SCAN+rVV10 relaxed it to zero stress. This record uses 2 of them.", "check_against_measurements": "This film and charge haven't been checked. In the method's main check, which it missed, singly charged ions' barriers in SiO₂ and As₂Se₃ were about a quarter too low. Six looser comparisons were from 56% too low to 31% too high, and four disputed or doubtful measurements were missed by factors of 2 to 9.", "known_errors": "Cells' barriers scatter by a median 21% of their mean. A missed chain leaves a barrier too high, and a missed site too low. Searched twice as hard from another seed, 11 barriers under 2.8 eV moved by a mean of 7% (37% at worst). Higher ones are usually too high: 11 moved by a mean of 12% (39% at worst), mostly downwards. The RPA, at r²SCAN's structures, differed from 113 full shells' barriers by a mean of 4%, and VASP's r²SCAN from 14 barriers by 1%. In cells four times as large, 9 barriers at charge +1 moved by a mean of 1.4%, and 3 other saddles weren't found again. Real films have rarer and deeper traps, and other defects, than a few small cells do.", "film_alone": {"atoms_in_a_cell": {"O": 63, "Sc": 42}, "density_g_per_cm3": 3.88, "r²SCAN_permittivity_at_Γ_as_a_median_of_three_cells": {"static": 20.17, "optical": 4.29}, "gap_at_Γ_eV": {"r²SCAN": 4.35, "r²SCAN+rVV10": 4.34, "PBEsol": 3.83, "HSE06": 5.58, "DD-PBE0": 6.14}}, "definitions": "A cell's barrier is the highest top on the lowest chain of hops found that takes the guest from its lowest site to a site at least 10 Å away, and counts from the lowest site. The search, in r²SCAN, pulled the guest from the low sites in many directions, ran elastic bands between some of them, converged the saddles that mattered, and relaxed to both sides of each. The other methods were run only at the first site and r²SCAN's one or two highest tops, so they can miss their own highest. It's that atom's own barrier, with no field and no other defect. The charge is the whole cell's, and the barrier has no correction for its images. The film's strain energy is that of its atoms as they stand, with the guest taken away, over the untouched film. Its lasting change compares the last site with the first, each emptied and relaxed. Two of the film's atoms count as bonded up to 0.33 Å over their covalent radii's sum, unless both are Si, Ge, B or P and they share two or more N, O or C neighbours. A bond is listed as broken or made only if their distance also changes by over 0.5 Å, and a metal's contacts with metals, Si or Ge aren't listed.", "this_charge's_mean_energy_over_the_stablest_at_mid-gap_eV": {"r²SCAN": 0.0, "HSE06": 0.0}, "mean_barrier_eV": {"r²SCAN": 2.93, "r²SCAN+rVV10": 2.93, "PBEsol": 2.69, "HSE06": 3.0, "DD-PBE0": 2.99}, "methods_spread_percent_of_r²SCAN's": 11, "methods_agree_on_the_cells'_order": false, "rates": {"about": "log₁₀ of the rate a second of such a move, from each method's mean barrier, with an assumed prefactor of 10¹³ a second, no field, and the film and the charge unchanged. An error of 0.2 eV is 1.5 powers of ten at 400 °C.", "100 °C": {"r²SCAN": -26.6, "r²SCAN+rVV10": -26.6, "PBEsol": -23.3, "HSE06": -27.5, "DD-PBE0": -27.4, "r²SCAN's_slowest_and_fastest_cells": [-28.1, -25.2]}, "400 °C": {"r²SCAN": -8.9, "r²SCAN+rVV10": -8.9, "PBEsol": -7.1, "HSE06": -9.5, "DD-PBE0": -9.4, "r²SCAN's_slowest_and_fastest_cells": [-9.8, -8.2]}}, "by_cell": {"cell 1": {"search": "4 paths that a learned potential proposed, 254 pulls and 18 bands met 143 sites and 27 converged saddles, in 9,530 force calls, of which the last 4,983 gained little or nothing.", "barrier_eV": {"r²SCAN+rVV10": 3.05, "PBEsol": 2.66, "HSE06": 3.05, "DD-PBE0": 3.05}, "r²SCAN": {"lowest_site": {"film's_bonds_changed": {"broken": {"Sc–O": 1}}, "neighbours_Å": "O 1.98, O 2.00, Sc 2.67, Sc 2.96", "guest's_Bader_charge_e": -0.17, "cell's_moment_μB": 0, "highest_filled_level": {"over_the_film's_valence_edge_eV": 1.11, "share_on_the_guest": 0.61}, "film's_strain_energy_eV": 1.19, "atoms_within_3.6_Å_of_the_guest_xyz": "O 0.38 0.58 1.85; O -0.17 -0.43 -1.94; Sc -1.09 1.53 -1.91; Sc -1.06 -0.69 2.52; O 2.47 -1.39 0.02; Sc 1.28 -2.03 -1.54; Sc 2.24 -0.48 1.85; O -1.56 2.50 -0.08; Sc -2.80 0.88 0.37; Sc -0.04 2.50 1.64; O 0.93 2.04 -2.07; O -0.27 -3.06 -0.53; O 2.98 1.09 0.58; O -2.92 -1.26 0.66; O -2.88 0.45 -1.60; O 0.91 -1.75 2.83"}, "highest_top": {"distance_from_the_lowest_site_Å": 2.6, "film's_bonds_changed_since_then": {"broken": {"Sc–O": 7}, "made": {"Sc–O": 8}}, "neighbours_Å": "O 2.05, O 2.31, O 2.35, O 2.37, Sc 2.53, Sc 2.69", "guest's_Bader_charge_e": -0.21, "cell's_moment_μB": 0, "highest_filled_level": {"over_the_film's_valence_edge_eV": 1.54, "share_on_the_guest": 0.6}, "lowest_empty_level": {"over_the_film's_valence_edge_eV": 3.93, "share_on_the_guest": 0.25}, "film's_strain_energy_eV": 2.8, "atoms_within_3.6_Å_of_the_guest_xyz": "O -0.63 0.91 -1.72; O 0.55 1.98 1.06; O 2.15 -0.82 0.50; O -1.11 -1.20 1.71; Sc -1.55 -1.15 -1.64; Sc 0.88 -2.22 1.25; Sc 2.46 1.12 0.92; Sc -0.35 2.80 -0.54; Sc 0.90 0.06 -2.78; O -1.35 -2.95 -0.68; O -3.26 -0.24 -0.90; Sc -2.12 0.47 2.74; O -0.50 -1.27 -3.30"}, "hops": [{"neighbours_at_the_top_Å": "O 2.05, O 2.31, O 2.35, O 2.37, Sc 2.53, Sc 2.69", "next_site_eV": 0.53, "neighbours_there_Å": "O 1.97, O 2.01, Sc 2.54, Sc 2.56, Sc 2.74", "guest_moves_Å": 3.7, "film's_largest_move_Å": 1.0, "lesser_sites_passed": 5}, {"top_eV": 2.01, "neighbours_at_the_top_Å": "O 1.99, O 2.28, O 2.42, Sc 2.50, Sc 2.51", "next_site_eV": 0.17, "guest_moves_Å": 2.0, "film's_largest_move_Å": 0.6}, {"top_eV": 2.34, "neighbours_at_the_top_Å": "O 2.02, O 2.24, Sc 2.51, O 2.53, Sc 2.58, O 2.61, Sc 2.77, Sc 2.83, Sc 2.95", "next_site_eV": 1.34, "neighbours_there_Å": "O 1.97, O 2.08, Sc 2.52, Sc 2.63, Sc 2.64", "guest_moves_Å": 4.2, "film's_largest_move_Å": 1.0, "lesser_sites_passed": 3}, {"top_eV": 2.63, "neighbours_at_the_top_Å": "O 1.95, O 2.49, Sc 2.66, Sc 2.77, Sc 2.83, Sc 2.99", "next_site_eV": 1.79, "neighbours_there_Å": "O 1.95, O 2.09, Sc 2.60, Sc 2.63, Sc 3.17", "guest_moves_Å": 1.1, "film's_largest_move_Å": 0.9, "lesser_sites_passed": 1}, {"top_eV": 2.4, "neighbours_at_the_top_Å": "O 1.97, O 2.32, O 2.40, O 2.53, Sc 2.57, Sc 2.67, Sc 3.10", "next_site_eV": 1.29, "neighbours_there_Å": "O 1.95, O 2.00, Sc 2.72, Sc 2.73, Sc 2.77", "guest_moves_Å": 1.7, "film's_largest_move_Å": 1.9, "lesser_sites_passed": 1}, {"top_eV": 2.7, "neighbours_at_the_top_Å": "O 1.96, O 2.36, O 2.39, Sc 2.54, Sc 2.74, Sc 2.83, Sc 2.86", "next_site_eV": 0.22, "neighbours_there_Å": "O 1.99, O 2.02, Sc 2.73, Sc 2.99", "guest_moves_Å": 1.5, "film's_largest_move_Å": 1.3}], "film's_bonds_changed_at_the_end": {"broken": {"Sc–O": 2}, "made": {"Sc–O": 2}}, "lasting_change_in_the_film_eV": 0.0}}, "cell 2": {"search": "5 paths that a learned potential proposed, 635 pulls and 14 bands met 224 sites and 69 converged saddles, in 15,977 force calls, of which the last 4,625 gained little or nothing. It had gone on from a lower site that was found after it first ended.", "barrier_eV": {"r²SCAN": 2.83, "r²SCAN+rVV10": 2.82, "PBEsol": 2.71, "HSE06": 2.96, "DD-PBE0": 2.94}, "r²SCAN": {"lowest_site": {"film's_bonds_changed": {"broken": {"Sc–O": 11}, "made": {"Sc–O": 9}}, "neighbours_Å": "O 2.01, O 2.01, Sc 2.90, Sc 2.94", "guest's_Bader_charge_e": -0.2, "cell's_moment_μB": 0, "highest_filled_level": {"over_the_film's_valence_edge_eV": 1.06, "share_on_the_guest": 0.65}, "film's_strain_energy_eV": 0.9}, "highest_top": {"distance_from_the_lowest_site_Å": 5.1, "film's_bonds_changed_since_then": {"broken": {"Sc–O": 13}, "made": {"Sc–O": 12}}, "neighbours_Å": "O 2.12, O 2.30, O 2.39, O 2.53, Sc 2.53, Sc 2.70", "guest's_Bader_charge_e": -0.14, "cell's_moment_μB": 0, "highest_filled_level": {"over_the_film's_valence_edge_eV": 1.67, "share_on_the_guest": 0.55}, "lowest_empty_level": {"over_the_film's_valence_edge_eV": 4.01, "share_on_the_guest": 0.3}, "film's_strain_energy_eV": 2.35, "atoms_within_3.6_Å_of_the_guest_xyz": "O 0.57 2.01 0.33; O -0.11 -1.33 -1.88; O -1.45 -1.74 0.74; O 2.46 0.11 -0.60; Sc -2.51 -0.15 -0.29; Sc 2.14 0.98 1.33; O -2.14 1.73 -0.33; Sc -0.74 1.82 2.05; Sc 1.77 -1.72 -1.48; Sc -0.57 2.51 -1.39; O 1.67 -2.56 0.33; Sc 0.42 -2.66 1.87; O 1.04 1.25 2.96; O 0.58 1.76 -2.96; O -2.03 0.48 2.86"}, "hops": [{"top_eV": 1.08, "neighbours_at_the_top_Å": "O 2.00, O 2.01, Sc 2.82, Sc 2.98", "next_site_eV": 0.27, "neighbours_there_Å": "O 1.98, O 2.02, Sc 2.56, Sc 3.07", "guest_moves_Å": 0.4, "film's_largest_move_Å": 1.8, "lesser_sites_passed": 1}, {"top_eV": 1.64, "neighbours_at_the_top_Å": "O 1.92, O 2.05, Sc 2.58, Sc 2.65, Sc 2.81", "next_site_eV": 0.62, "neighbours_there_Å": "O 1.97, O 2.05, Sc 2.43, Sc 2.89", "guest_moves_Å": 1.7, "film's_largest_move_Å": 1.6, "lesser_sites_passed": 2}, {"top_eV": 1.89, "neighbours_at_the_top_Å": "O 2.03, O 2.06, Sc 2.54, Sc 2.60, Sc 2.65", "next_site_eV": 1.21, "neighbours_there_Å": "O 2.02, O 2.07, Sc 2.67", "guest_moves_Å": 1.8, "film's_largest_move_Å": 1.8, "lesser_sites_passed": 1}, {"top_eV": 2.83, "neighbours_at_the_top_Å": "O 2.12, O 2.30, O 2.39, O 2.53, Sc 2.53, Sc 2.70", "next_site_eV": 0.84, "neighbours_there_Å": "O 1.98, O 2.00, Sc 2.66, Sc 3.52", "guest_moves_Å": 3.0, "film's_largest_move_Å": 1.5, "lesser_sites_passed": 3}, {"top_eV": 2.46, "neighbours_at_the_top_Å": "O 2.04, O 2.29, O 2.31, Sc 2.58, Sc 2.58, Sc 2.78", "next_site_eV": 1.53, "neighbours_there_Å": "O 2.00, O 2.01, Sc 2.56, Sc 2.60, Sc 2.71", "guest_moves_Å": 3.8, "film's_largest_move_Å": 1.6, "lesser_sites_passed": 4}, {"top_eV": 2.43, "neighbours_at_the_top_Å": "O 2.00, O 2.23, Sc 2.49, O 2.52, Sc 2.92", "next_site_eV": 1.96, "neighbours_there_Å": "O 1.96, O 2.07, Sc 2.39, O 2.57", "guest_moves_Å": 1.6, "film's_largest_move_Å": 1.0}], "film's_bonds_changed_at_the_end": {"broken": {"Sc–O": 9}, "made": {"Sc–O": 12}}, "lasting_change_in_the_film_eV": -0.17}}}, "run_times": ["further relaxations at one charge, in r²SCAN at the searches' cutoff, in our DFT code, 2 runs (106 atoms): 57 to 65 s each on one H100.", "a stretch of the search for hops, in r²SCAN at the searches' cutoff, in our DFT code, 5 runs (106 atoms): 302 to 901 s each on one H100.", "searches for saddles and their ends with a learned potential, and not DFT, 4 runs (106 atoms): 183 to 507 s each on one shared H100.", "saddles from proposed paths, in r²SCAN at the searches' cutoff, in our DFT code, 2 runs (106 atoms): 54 to 72 s each on one H100.", "bands that could complete a lower chain, in r²SCAN at the searches' cutoff, in our DFT code (106 atoms): 41 s on one H100.", "single points in r²SCAN, with the search for lower states, in our DFT code, 8 runs (105 to 106 atoms): 80 to 979 s each on 8 vCPUs (AMD EPYC 9755).", "single points in r²SCAN, then r²SCAN+rVV10, then PBEsol, with the search for lower states, in our DFT code, 4 runs (106 atoms): 251 to 536 s each on 8 vCPUs (AMD EPYC 9755).", "single points in HSE06, then DD-PBE0, with the search for lower states, in our DFT code, 4 runs (106 atoms): 35 to 53 s each on one H100.", "relaxations of the film with the guest taken out, in r²SCAN at the searches' cutoff, in our DFT code, 3 runs (105 atoms): 142 to 297 s each on 4 vCPUs (AMD EPYC 9755)."]}